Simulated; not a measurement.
{"material": "amorphous As₄₀Sb₂₀Te₂₈Se₁₂", "family": "chalcogenide glasses", "design": {"Ge": 0, "As": 40, "Sb": 20, "Si": 0, "Ga": 0, "chalcogens": {"Te": 70, "Se": 30}}, "nominal_atomic_percent": {"As": 40, "Sb": 20, "Te": 28.0, "Se": 12.0}, "method": "One small cell of this glass, which a learned potential quenched from the melt. r²SCAN-D3 in the DFT code relaxed the atoms without spin, in a cell whose volume the potential had set, and HSE06 was run on the result. A gap lies between a cell's highest filled and lowest empty levels at Γ. The gap without tail states leaves about four orbitals per hundred atoms out of each band. The formation energy is from the elements' crystals, with no correction. The quench is many orders of magnitude faster than any real melt's, and the glass has no hydrogen or pores, so a deposited film may be denser or lighter. This composition may crystallise or unmix when it is really melted. In tests r²SCAN-D3 lowered the potential's resting cells by 20 to 75 meV/atom, so the potential's structures are approximate. No glass with Sb and without Ge was compared with measurements. In such selenides this potential has given Sb four Se at 2.72 Å, where measured Ge–Ga–Sb–Se glasses have three at 2.58 Å, so this network may be its artefact.", "check_against_measurements": "None of these values has been checked against measurements.", "atoms_in_the_cell": {"As": 32, "Sb": 16, "Se": 9, "Te": 23}, "shows_crystalline_order": false, "formation_energy_ev_per_atom": 0.048, "r2scan_gap_ev": 0.448, "r2scan_gap_without_tail_states_ev": 1.035, "hse06_gap_ev": 0.676, "hse06_gap_without_tail_states_ev": 1.34, "relaxation": {"converged": true, "steps": 23, "energy_change_ev": -2.518, "largest_force_left_ev_per_angstrom": 0.06}, "structure_from_the_learned_potential": {"cubic_cell_side_angstrom": 13.534, "positions_angstrom": {"As": [[0.571, 11.196, 8.927], [4.836, 11.468, 3.71], [9.85, 12.265, 12.643], [4.182, 6.729, 13.055], [0.793, 7.282, 13.379], [1.468, 5.013, 9.591], [7.026, 8.244, 5.83], [6.707, 7.636, 8.247], [6.433, 11.188, 0.306], [9.439, 7.552, 5.987], [12.41, 2.32, 5.641], [4.653, 4.322, 12.764], [2.657, 12.589, 8.287], [8.989, 6.621, 8.262], [13.374, 5.421, 1.176], [1.802, 12.613, 12.731], [1.62, 10.344, 5.432], [8.875, 13.203, 9.33], [7.792, 6.063, 11.568], [6.41, 7.763, 12.72], [10.779, 11.985, 10.316], [6.392, 9.939, 2.457], [1.338, 2.646, 8.745], [3.922, 9.514, 4.911], [3.398, 0.929, 12.175], [2.439, 12.39, 1.617], [7.531, 7.324, 1.344], [1.754, 9.355, 7.739], [3.945, 10.456, 8.175], [9.475, 8.898, 1.075], [8.51, 5.273, 0.31], [8.463, 10.189, 12.722]], "Sb": [[11.676, 5.639, 11.175], [3.518, 8.055, 2.668], [5.634, 4.781, 6.933], [12.144, 12.456, 3.319], [6.862, 1.325, 4.262], [12.002, 7.066, 2.922], [13.079, 0.44, 13.171], [10.048, 8.862, 9.348], [2.503, 5.798, 4.239], [7.115, 1.621, 13.058], [1.235, 10.265, 11.353], [9.473, 13.085, 6.718], [10.768, 4.23, 6.653], [12.213, 2.825, 2.984], [8.944, 2.374, 9.79], [5.02, 0.779, 8.264]], "Se": [[0.748, 0.316, 2.686], [10.5, 0.879, 2.824], [6.438, 6.135, 4.833], [2.29, 12.625, 5.91], [1.882, 4.477, 1.949], [11.279, 3.119, 9.015], [3.675, 2.776, 9.313], [6.188, 4.395, 10.895], [12.143, 7.837, 12.568]], "Te": [[7.462, 9.979, 9.22], [4.576, 2.58, 5.316], [1.063, 9.148, 1.76], [0.454, 4.108, 11.879], [5.398, 13.182, 10.966], [8.551, 2.339, 6.435], [6.411, 12.381, 5.64], [10.216, 4.847, 3.42], [12.005, 11.378, 0.341], [4.059, 10.088, 10.824], [13.02, 6.64, 8.888], [12.329, 13.293, 6.489], [9.819, 2.38, 12.515], [12.683, 0.247, 10.347], [10.67, 9.765, 6.748], [6.404, 3.933, 1.285], [3.534, 7.218, 10.541], [8.888, 10.332, 3.209], [7.76, 13.171, 1.422], [3.304, 6.36, 7.138], [4.015, 0.95, 1.205], [1.32, 3.035, 6.134], [0.073, 6.832, 5.173]]}}, "structure_relaxed_by_dft": {"cubic_cell_side_angstrom": 13.534, "positions_angstrom": {"As": [[0.388, 11.117, 8.983], [4.704, 11.476, 3.723], [9.759, 12.226, 12.633], [4.043, 6.843, 13.186], [0.705, 7.016, 13.268], [1.78, 5.069, 9.437], [7.002, 8.405, 6.376], [6.731, 7.376, 8.616], [6.349, 11.262, 0.224], [9.369, 7.518, 6.225], [12.305, 2.597, 5.862], [4.536, 4.477, 12.78], [2.766, 12.744, 8.338], [9.092, 6.626, 8.552], [13.324, 5.233, 1.138], [1.666, 12.503, 12.621], [1.597, 10.413, 5.537], [8.821, 13.376, 9.055], [7.661, 6.218, 11.779], [6.25, 7.881, 12.961], [10.593, 12.118, 10.25], [6.233, 10.002, 2.374], [1.404, 2.71, 8.533], [3.85, 9.487, 4.973], [3.104, 0.845, 11.824], [2.586, 12.232, 1.44], [7.457, 7.337, 1.548], [1.721, 9.453, 7.822], [3.96, 10.567, 8.175], [9.352, 8.98, 1.255], [8.459, 5.281, 0.413], [8.393, 10.139, 12.772]], "Sb": [[11.663, 5.25, 10.897], [3.47, 8.039, 2.752], [5.779, 5.109, 7.418], [12.299, 12.128, 3.645], [6.917, 1.286, 4.332], [12.034, 6.934, 2.784], [12.961, 0.295, 13.21], [9.973, 9.055, 9.58], [2.632, 5.7, 4.344], [6.887, 1.731, 12.791], [1.191, 10.127, 11.252], [9.681, 12.797, 6.59], [11.709, 5.211, 6.594], [12.193, 2.682, 3.152], [8.947, 2.654, 9.176], [5.083, 0.847, 7.947]], "Se": [[0.885, 13.425, 2.717], [10.716, 0.493, 2.853], [6.581, 6.232, 5.186], [2.342, 12.694, 5.95], [1.704, 4.318, 2.249], [11.421, 3.361, 8.795], [3.757, 2.78, 9.101], [6.14, 4.574, 10.999], [11.989, 7.476, 12.684]], "Te": [[7.684, 10.489, 8.986], [4.697, 2.49, 5.449], [1.021, 8.991, 1.709], [0.486, 3.977, 11.779], [5.251, 13.156, 10.9], [9.087, 2.07, 6.037], [6.476, 12.291, 5.563], [10.279, 4.755, 3.593], [12.008, 11.157, 13.478], [4.125, 10.196, 10.796], [13.231, 6.604, 8.84], [12.546, 13.083, 6.385], [9.504, 2.385, 12.136], [12.443, 0.49, 10.441], [11.135, 9.379, 7.016], [6.279, 4.049, 1.223], [3.509, 7.284, 10.575], [8.637, 10.356, 3.366], [7.492, 13.353, 1.255], [3.293, 6.502, 7.357], [3.538, 1.147, 0.907], [1.437, 2.735, 5.903], [0.149, 6.949, 5.091]]}}, "run_times": ["a learned potential's quench at 0.5 K/ps in LAMMPS, 4 melts to a run, 4 runs (400 atoms): 6,208 to 6,410 s each on 4 vCPUs (AMD EPYC).", "a learned potential's quench of 6 small cells in LAMMPS (80 atoms): 289 s on 4 vCPUs (AMD EPYC).", "r²SCAN-D3 relaxation, 6 runs (79 to 81 atoms): 177 to 539 s each on 16 vCPUs (AMD EPYC, Intel Xeon).", "r²SCAN-D3 single point, 6 runs (79 to 81 atoms): 7 to 23 s each on 16 vCPUs (AMD EPYC, Intel Xeon).", "HSE06 single point, 6 runs (79 to 81 atoms): 42 to 73 s each on 16 vCPUs (AMD EPYC, Intel Xeon)."]}